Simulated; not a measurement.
{"formula": "LaScNi2Si2", "space_group": "P-3m1", "property": "electric field gradients and quadrupole couplings", "method": {"name": "r²SCAN", "program": "our DFT code", "known_error": "In our tests on 74 crystals, 83 quadrupole couplings of various elements lay typically 10% from the measured ones, and within 25% four times in five, though small ones can be far off."}, "notes": ["The gradients are for atoms at rest. Vzz is the tensor's principal value of largest size. A coupling is the size of eQVzz/h, for the isotope's tabulated quadrupole moment Q (Stone, IAEA, INDC(NDS)-0833, 2021).", "The gradient at Ni is less sure than the known error says. In our repeats of gradients over 0.3 × 10²¹ V/m² that passed our other checks, our DFT code's and VASP's sizes differed by over a quarter at 17 of 48 sites of Ni and 12 of 44 of Ir, against 4% of all others."], "caution": "Some of these results are doubtful; see the notes after them.", "structure": {"cell": {"a": 4.14, "c": 7.088}, "sites": [["La", "1a", 0, 0, 0], ["Sc", "1b", 0, 0, 0.5], ["Ni", "2d", "1/3", "2/3", 0.3271], ["Si", "2d", "1/3", "2/3", 0.7001]], "relaxed_in": "r²SCAN", "starting_structure": "a calculated one from the Alexandria database"}, "values": {"sites": {"La": {"Vzz_1e21_V_per_m2": -7.63, "asymmetry": 0.0, "isotope": "139La", "quadrupole_coupling_size_MHz": 38.0, "highest_NQR_line_MHz": 8.14}, "Sc": {"Vzz_1e21_V_per_m2": 1.71, "asymmetry": 0.0, "Vzz_axis": "along c", "isotope": "45Sc", "quadrupole_coupling_size_MHz": 9.12, "highest_NQR_line_MHz": 1.95}, "Ni": {"Vzz_1e21_V_per_m2": 4.17, "asymmetry": 0.0, "isotope": "61Ni", "quadrupole_coupling_size_MHz": 16.3, "highest_NQR_line_MHz": 8.17}, "Si": {"Vzz_1e21_V_per_m2": 3.06, "asymmetry": 0.0}}}, "ground_state": {"method": "r²SCAN", "program": "our DFT code", "energy_above_hull_meV_per_atom": 0, "magnetic_order": "none"}, "notes_on_the_results": {"notes": ["At La, Ni and Si, a coarser mesh of k-points may change the gradient by up to a quarter, or by 0.04 × 10²¹ V/m² where it is small."]}, "run_times": {"this_property": ["Our DFT code, r²SCAN single point with electric field gradients (6 atoms, 4,356 k-points): 19 s on 16 vCPUs (AMD EPYC).", "Our DFT code, r²SCAN single point with electric field gradients (6 atoms, 2,025 k-points): 26 s on 4 vCPUs (AMD EPYC).", "Together these used 6.8 vCPU-minutes."]}}